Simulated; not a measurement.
{"formula": "SrMoO3", "space_group": "P4/mmm", "property": "a calculation that gave no result", "of": {"calculation": "a random alloy's supercell", "settings": {"element": "Mo", "by": "Co", "share": 0.75}}, "method": {"name": "a random alloy's supercell, for the crystal as relaxed in r²SCAN+U (U = 2.7 eV on Mo)", "program": "dft"}, "notes": ["The remaining notes are on the crystal's structure and ground state.", "r²SCAN+U can choose the wrong magnetic order, or give one to a crystal that really has none.", "With a U, an order of the d orbitals can distort a crystal far more than it really does."], "caution": "Some of these results are doubtful; see the notes after them.", "structure": {"cell": {"a": 4.065, "c": 3.902}, "sites": [["Sr", "1a", 0, 0, 0], ["Mo", "1d", 0.5, 0.5, 0.5], ["O", "1c", 0.5, 0.5, 0], ["O", "2e", 0, 0.5, 0.5]], "relaxed_in": "r²SCAN+U (U = 2.7 eV on Mo)", "starting_structure": "a calculated one from the Materials Project"}, "ground_state": {"method": "r²SCAN+U", "program": "dft", "energy_above_hull_meV_per_atom": 30, "magnetic_order": "antiferromagnetic"}, "notes_on_the_results": {"notes": ["Those differ slightly, which adds to the error of any difference between the runs, and can by itself fail a check.", "It was stopped before it finished.", "The remaining notes are on the crystal's structure and ground state.", "The crystal's relaxation began in space group Pm-3m with 5 atoms in the primitive cell, and didn't keep that symmetry.", "The crystal lies 30 meV per atom above another structure of this formula, one from the Materials Project in space group P-1.", "The crystal comes out as a metal with its U, which suits insulators: a U favours moments, and an order of charges or orbitals that would open a gap can be missed."]}, "run_times": {"this_calculation": ["The learned potential PET-OMat, first guess at the structure, which DFT may not use (10 atoms): 10 s on 4 vCPUs (AMD EPYC).", "r²SCAN+U single point (10 atoms, 72 k-points, spin-polarised): 21 s on 4 vCPUs (AMD EPYC).", "r²SCAN+U single point, 15 runs (10 atoms): from 8 s (48 k-points, spin-polarised, light settings) to 42 s (250 k-points, spin-polarised, light settings) on 4 vCPUs (AMD EPYC), summing to 5.5 min.", "r²SCAN+U single point, 7 runs (spin-polarised, light settings): from 13 s (20 atoms, 108 k-points) to 33 s (40 atoms, 80 k-points) on 16 vCPUs (AMD EPYC), summing to 2.1 min.", "r²SCAN+U search for the lowest filling of the orbitals, 3 runs (10 atoms, 36 k-points, spin-polarised, light settings): 14 s to 4.1 min each on 4 vCPUs (AMD EPYC), summing to 5.2 min.", "r²SCAN+U relaxation, 10 runs: from 12 s (10 atoms, 350 k-points, 7 steps) to 5.0 min (40 atoms, 224 k-points, spin-polarised, 5 steps) on 16 vCPUs (AMD EPYC), summing to 14 min.", "r²SCAN+U single point with band energies, 2 runs (10 atoms, 896 k-points, spin-polarised): 12 s (bands at 19 k-points) and 23 s (bands at 330 k-points) on 16 vCPUs (AMD EPYC).", "The learned potential PET-OMat, relaxations of the shaken end members, with the choice of their supercell (80 atoms): 42 s on 4 vCPUs (Intel Xeon).", "icet and the learned potential PET-OMat, search for a special quasirandom structure, and its relaxation to start DFT from (80 atoms): 44 s on 4 vCPUs (Intel Xeon).", "r²SCAN+U relaxation, with its SCF unconverged (80 atoms, 48 k-points, spin-polarised): 31 min on 32 vCPUs (AMD EPYC).", "r²SCAN+U relaxation, with its SCF unconverged, 5 runs (80 atoms, 48 k-points, spin-polarised): 76 min to 1.9 h each on 16 vCPUs, summing to 7.4 h.", "r²SCAN+U relaxation, unconverged, 5 runs (80 atoms, 48 k-points, spin-polarised, 6 steps): 3.9 to 6.7 h each on 32 vCPUs (Intel Xeon), summing to 28 h.", "r²SCAN+U relaxation, unconverged, 3 runs (80 atoms, 48 k-points, spin-polarised): from 39 min (6 steps) to 71 min (7 steps) on 16 vCPUs, summing to 2.5 h.", "r²SCAN+U relaxation (80 atoms, 48 k-points, spin-polarised, 7 steps): 2.5 h on 32 vCPUs (AMD EPYC).", "r²SCAN+U single point, with its SCF unconverged, 2 runs (80 atoms, 5×5×5 k-mesh, spin-polarised): 38 min to 2.4 h each on 32 vCPUs.", "r²SCAN+U single point, out of memory (80 atoms, 5×5×5 k-mesh, spin-polarised): 14 s on 32 vCPUs (AMD EPYC).", "Together these used 1245 vCPU-hours."]}}